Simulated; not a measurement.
{"material": "amorphous As₁₉Se₈₁", "family": "selector and phase-change alloys", "design": {"base": "Se", "second": "As", "second_percent": 19, "third": null, "third_percent": 0, "fourth": null, "fourth_percent": 0}, "nominal_atomic_percent": {"As": 19.0, "Se": 81.0}, "method": "One cell of this glass, which learned potentials quenched from the melt and DFT then relaxed. One cell's values scatter about the glass's. The melts were cooled under a load, which was chosen to bring six trial glasses near their measured densities. So fast a quench leaves more disorder than a real glass has, and the composition may really crystallise or unmix. VASP then calculated the cells in r²SCAN+rVV10 at one k-point, without spin. A cell counts as relaxed if no force is over 0.15 eV/Å. A learned potential proposes how the ions follow a strain or a field, and directions in which it slides are pinned. That can leave one cell's modulus a fifth too high. The moduli are Voigt's averages, an upper bound. Neighbours are counted within 0.4 Å of the sum of their covalent radii but not across four-membered rings, and their means are over the atoms. The mean bond length averages each kind of bond's median. The formation energy is from the elements' crystals and molecules, whose runs had their own cutoff and k-meshes, with no correction. The electrons' responses are plain r²SCAN's. The spectrum is of independent electrons on a finer mesh, with the empty bands raised by HSE06's shift. Tauc's line is fitted where α is 100,000 to 400,000 per cm. The index is at 1550 nm, from that spectrum alone. The index leaves out the defects' absorption, below the Tauc gap or under 0.25 eV in r²SCAN. A nearly gapless cell's index can be a fifth from the others'.", "check_against_measurements": {"summary": "Against measurements on chalcogenide films and glasses, this method's mean error, and its root-mean-square error in a change, were: density 3% low and 4% (32 cases, and 1 with no value); Young's modulus 14% low and 20% (32 cases); index 7% high and 11% (18 cases); dielectric constant κ 4% high and 24% (8 cases, and 2 with no value); Tauc gap 22% low and 29% (27 cases). Over amorphous materials of all sorts, they were 1% high and 2% for 50 bond lengths, and 1% high and 13% for 53 coordination numbers. Between like materials the Tauc gap did no better than predicting no change. There were too few cases to judge dielectric constant κ. No formation energy or thermal conductivity was compared.", "properties": {"density": {"bar": "met", "least_change_taken_as_resolved": "10%"}, "Young's modulus": {"bar": "missed, with an error in a change of 20%, against a bar of 13% and 44% for predicting no change", "least_change_taken_as_resolved": "22%"}, "refractive index": {"bar": "missed, with an error in a change of 11%, against a bar of 3.5% and 22% for predicting no change", "least_change_taken_as_resolved": "13%"}, "mean bond length": {"bar": "missed, with an error in a change of 2.7% among films, against a bar of 2% and 22% for predicting no change", "least_change_taken_as_resolved": "4%"}, "mean coordination number": {"bar": "missed, with an error in a change of 13% (15% among films), against a bar of 10% and 69% for predicting no change", "least_change_taken_as_resolved": "17%"}}, "failed": {"Tauc gap, between like materials": "an error in a change of 29%, against a bar of 9% and 24% for predicting no change"}}, "atoms_in_the_cell": {"As": 18, "Se": 79}, "density_g_per_cm3": 4.265, "youngs_modulus_gpa": 10.375, "mean_coordination": 2.186, "mean_bond_length_angstrom": 2.391, "formation_energy_ev_per_atom": 0.036, "bulk_modulus_gpa": 9.233, "shear_modulus_gpa": 3.952, "failures": [], "structure_from_the_learned_potential": {"cubic_cell_side_angstrom": 14.213, "positions_angstrom": {"As": [[6.419, 10.729, 12.607], [0.346, 11.935, 5.111], [7.309, 2.347, 9.361], [4.349, 5.548, 10.248], [6.893, 4.413, 1.471], [3.356, 12.763, 8.679], [11.945, 6.417, 8.162], [11.98, 7.166, 13.904], [9.454, 10.651, 11.235], [13.355, 10.202, 11.916], [9.339, 8.556, 8.223], [11.829, 12.971, 2.274], [10.367, 0.684, 8.78], [7.671, 5.504, 10.99], [3.981, 4.691, 3.101], [11.59, 3.01, 0.165], [3.383, 2.554, 10.123], [8.376, 0.683, 4.337]], "Se": [[4.786, 1.126, 3.882], [13.946, 13.43, 3.324], [8.543, 10.693, 8.993], [12.375, 10.86, 1.18], [14.072, 11.192, 9.844], [2.176, 10.802, 7.787], [3.627, 9.24, 2.311], [14.209, 3.432, 5.101], [12.583, 3.529, 10.251], [1.831, 5.238, 2.237], [6.468, 3.364, 11.377], [9.786, 2.109, 1.53], [11.174, 13.246, 10.371], [6.755, 2.41, 4.209], [7.975, 2.681, 0.135], [7.634, 6.093, 5.303], [8.903, 5.124, 8.877], [7.354, 13.36, 5.936], [5.268, 14.213, 12.944], [2.205, 0.421, 7.565], [1.53, 5.044, 5.852], [11.671, 1.052, 5.166], [11.389, 13.08, 5.91], [6.197, 0.203, 9.278], [4.054, 8.815, 0.054], [12.504, 7.162, 2.037], [1.259, 9.794, 2.064], [1.263, 1.749, 9.26], [6.868, 10.634, 4.043], [3.38, 7.571, 9.293], [4.102, 4.038, 8.366], [0.085, 0.44, 0.509], [9.787, 6.086, 14.015], [0.451, 8.314, 11.19], [11.541, 5.05, 2.749], [2.448, 13.283, 10.835], [2.692, 11.218, 12.003], [6.589, 9.451, 6.163], [6.418, 14.104, 0.788], [5.698, 7.432, 5.505], [0.857, 7.074, 13.119], [3.64, 10.895, 5.944], [8.076, 12.413, 12.105], [5.47, 8.678, 9.287], [2.534, 4.428, 11.407], [13.408, 5.367, 13.169], [13.989, 1.186, 12.512], [9.843, 4.937, 11.933], [12.237, 2.144, 8.317], [8.013, 8.96, 12.279], [7.223, 9.026, 2.411], [3.019, 13.302, 1.545], [12.228, 4.668, 4.961], [6.649, 6.238, 14.001], [11.953, 11.535, 8.941], [5.095, 12.239, 1.427], [13.39, 7.842, 6.871], [9.644, 2.177, 5.709], [0.316, 9.706, 4.16], [11.597, 8.16, 5.377], [5.647, 0.368, 6.973], [9.524, 8.555, 2.254], [2.614, 12.616, 4.668], [5.306, 10.748, 10.38], [1.419, 6.602, 4.091], [3.156, 0.572, 13.808], [10.452, 12.001, 4.015], [10.399, 9.834, 6.456], [7.471, 4.539, 7.047], [11.153, 8.065, 9.782], [10.271, 10.087, 0.527], [4.721, 3.441, 1.207], [13.422, 2.377, 1.602], [11.678, 1.182, 12.775], [9.27, 1.743, 10.613], [4.307, 6.537, 13.731], [13.766, 5.264, 9.236], [3.392, 2.841, 4.683], [0.742, 11.354, 13.325]]}}, "structure_relaxed_by_dft": {"cubic_cell_side_angstrom": 14.349, "positions_angstrom": {"As": [[6.634, 10.437, 13.01], [0.387, 11.531, 4.806], [7.357, 2.36, 9.608], [4.121, 5.544, 10.507], [7.252, 4.063, 1.266], [3.252, 12.592, 9.012], [12.129, 6.658, 8.031], [11.766, 7.416, 13.898], [9.456, 10.357, 11.192], [13.31, 10.805, 12.021], [9.492, 8.631, 7.987], [12.357, 13.247, 2.362], [10.222, 1.024, 8.571], [7.459, 5.631, 11.299], [4.04, 3.946, 2.787], [11.742, 2.79, 14.115], [3.138, 2.495, 10.332], [8.111, 1.288, 4.569]], "Se": [[4.88, 0.624, 3.974], [0.346, 13.029, 2.923], [8.166, 10.271, 9.151], [12.255, 11.037, 1.316], [13.921, 12.556, 10.476], [1.436, 11.058, 8.507], [3.986, 9.269, 1.909], [14.044, 4.013, 5.166], [12.786, 3.593, 10.092], [1.906, 4.56, 1.886], [6.384, 3.367, 11.561], [10.017, 1.835, 1.132], [10.534, 13.237, 9.734], [6.119, 2.433, 5.092], [8.275, 2.527, 14.025], [7.21, 6.191, 5.598], [8.639, 5.549, 9.095], [7.901, 13.683, 6.13], [5.511, 14.065, 13.221], [2.561, 0.323, 7.893], [1.551, 5.418, 5.434], [11.454, 1.934, 4.514], [12.136, 0.03, 5.703], [6.649, 0.041, 9.655], [4.18, 8.426, 14.065], [12.545, 7.344, 1.836], [1.654, 9.814, 1.741], [1.148, 1.594, 9.269], [6.665, 10.663, 4.274], [3.146, 7.622, 9.717], [3.878, 4.017, 8.617], [0.53, 1.043, 0.635], [9.924, 5.849, 14.208], [0.31, 9.006, 11.082], [11.531, 5.314, 2.636], [2.942, 13.419, 11.272], [2.613, 11.406, 12.466], [6.584, 9.651, 6.426], [6.972, 14.126, 0.758], [5.424, 7.677, 6.014], [0.537, 7.672, 12.994], [2.794, 10.143, 6.774], [8.252, 12.128, 12.305], [5.282, 8.649, 9.618], [2.33, 4.374, 11.668], [13.346, 5.895, 12.898], [0.214, 1.482, 12.705], [9.777, 5.203, 11.929], [12.438, 1.986, 8.353], [8.203, 8.694, 12.467], [7.304, 8.946, 2.809], [3.751, 13.002, 1.928], [12.196, 5.442, 4.87], [6.889, 6.151, 14.332], [12.341, 12.111, 8.781], [5.923, 12.168, 1.539], [13.599, 8.244, 6.943], [9.581, 2.882, 5.608], [0.511, 9.344, 3.698], [11.888, 8.896, 5.45], [6.009, 14.129, 7.405], [9.623, 8.794, 2.561], [2.75, 11.867, 5.168], [5.242, 10.59, 10.928], [1.732, 6.415, 3.32], [3.586, 0.231, 0.098], [11.235, 12.618, 4.412], [10.497, 10.37, 6.634], [7.173, 4.699, 7.394], [11.222, 8.222, 9.666], [10.045, 10.474, 0.872], [5.133, 3.041, 0.852], [13.448, 2.708, 1.518], [12.307, 0.866, 12.72], [9.514, 1.993, 10.631], [4.481, 6.111, 14.149], [13.889, 5.414, 9.121], [2.98, 1.925, 3.616], [0.566, 11.764, 13.57]]}}, "run_times": ["melt and quench on a learned NEP in LAMMPS, and an anneal on PET-MAD-S 1.6, 6 runs (97 to 104 atoms): 730 to 1,143 s each on 4 vCPUs (AMD EPYC, Intel Xeon).", "r²SCAN+rVV10 relaxation in VASP, 6 runs (97 to 104 atoms): 579 to 2,562 s each on 16 vCPUs (AMD EPYC, Intel Xeon).", "r²SCAN response to a field in VASP, with no result: 133 s on 16 vCPUs (AMD EPYC).", "r²SCAN+rVV10 elastic constants in VASP, 6 runs (97 to 104 atoms): 754 to 1,351 s each on 16 vCPUs (AMD EPYC, Intel Xeon).", "HSE06 levels in VASP, 4 runs (97 to 104 atoms): 149 to 448 s each on 16 vCPUs (AMD EPYC, Intel Xeon).", "r²SCAN optical spectrum in VASP, 4 runs (97 to 104 atoms): 390 to 677 s each on 16 vCPUs (AMD EPYC, Intel Xeon).", "r²SCAN response to a field in VASP, 3 runs (97 to 103 atoms): 2,154 to 2,893 s each on 16 vCPUs (AMD EPYC).", "r²SCAN+rVV10 force constants in VASP, 2 runs (97 to 103 atoms): 722 to 818 s each on 16 vCPUs (AMD EPYC)."]}